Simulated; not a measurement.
{"what": "The least recoil energy that knocks Si off a surface, as in sputtering and in the ion step of plasma atomic layer etching", "surface": "bare α-quartz SiO₂(0001), closed by siloxane bridges, then modified (added HF: 10 in the cell, or 7.0 per nm²)", "kick": "It's given to the Si atom, and not to the ligands that hang on it, along the outward normal.", "series": "Other records change the material, its ending, the modifier, its coverage, the kicked atoms or the angle.", "method": "Born–Oppenheimer molecular dynamics in plane-wave PAW DFT, with r²SCAN in VASP, a cutoff of 400 eV and no dipole correction. It has Γ alone, Gaussian smearing of 0.08 eV, whose free energy it follows, and the PAW files F, H, O and Si.", "search": "The kicked atoms are given one common velocity, and the rest start still, at 0 K. Velocity Verlet moves them on VASP's forces, with no thermostat and a time step that keeps each move under about 0.1 Å. As bonds stretch, the electrons are solved again from spin-polarised starts, and a lower state is taken. A trial near the threshold then goes back to about where that state became the lower. The energy that it still gains is added to the outward motion of the kicked atoms and their ligands. A trial ends once the leading atom has turned back, or has come clear, with whatever it carries, by 2.5 Å more than the covalent radii's sum and at least 4 Å, or by 0.8 Å less once it's over the whole slab and pulled by under 0.2 eV/Å. One that does neither in 1.6 ps or 700 steps, or that nears the slab's next image, counts as not leaving. One that is clear counts as leaving if it has energy to spare. That is its kinetic energy along the normal, less the binding that remains and the numerical drift of the total energy, of which a hot molecule, or one with atoms that weren't kicked, is charged only its rise's share. The binding comes from the slab and the fragment calculated apart, each neutral and as it stands. Kicks are tried until one that takes it off and one that doesn't lie within 6%. That assumes that a stronger kick never does less, which can fail where the atom runs into others or can take them with it.", "limits": "This is one site and one direction, and counts only the first flight. What leaves is taken to be neutral, and the electrons stay in their lowest state that was found. Their total spin is free to change, which a real flight may be too quick for, and would then cost more. There are no vibrations, which would spread the threshold, and no spin–orbit coupling, which would lower it for a heavy open-shell atom. It isn't the ion energy at which sputtering begins, since an ion passes on only part of its energy, and that has to be turned outwards.", "check_against_measurements": "Three thresholds in r²SCAN were checked against electron-beam damage. A threshold's largest part is the energy to free an atom, which was checked by 24 elements' cohesive energies, without zero-point or spin–orbit terms. In r²SCAN those are a mean of 0.36 eV (6%) off, and the differences between elements 0.51 eV (25%), of which 94% have the right sign. The three thresholds meet the marks that were set beforehand, and those differences miss theirs, of 20%. Neither check has a surface of this sort, so it's unchecked.", "slab": "F₁₀H₂₄O₇₇Si₃₅, over 144 Å². The slab was cut from the bulk crystal, with five planes of Si. Its lowest layers are held at the bulk's places, and their cut bonds are capped with OH. Its top was annealed with the learned potential PET-MAD-S 1.6, and r²SCAN+rVV10 then chose among several forms. Of the surface before its modification: Its highest filled level lies at its back. The modified layer is the lowest, in r²SCAN+rVV10 in our DFT code, of those that learned potentials proposed after 9,849 trial structures. A plasma leaves a layer that is less ordered, and often thicker. Its lattice is r²SCAN+rVV10's, from our DFT code. Its free atoms were relaxed in r²SCAN in VASP, to a largest force of 0.02 eV/Å.", "threshold_in_r²SCAN": {"no_threshold": "The search was stopped unfinished, for want of computing time. A kick of 30.79 eV took the Si off, as Si(OH). The threshold may be much lower."}, "doubts": ["Some of these results are doubtful; see the notes after them."], "the_kicked_atoms": {"about": "In r²SCAN, before the kick. Bonds are judged by distance, up to 1.25 times the covalent radii's sum, but none is counted between a compound's cations, and only one for an H on a non-metal. Bader's charges scatter by about 0.1 e between like atoms.", "kicked_mass_Da": 28.1, "depth_of_the_Si_under_the_highest_atom_Å": 3.17, "bonds_to_the_rest_Å": {"Si–O": [1.6, 1.6, 1.62], "Si–F": [1.6]}, "in_the_way": "Going straight, a kicked Si would pass 1.26 Å from F 77. They're 1.61 Å apart at rest, and their covalent radii sum to 1.68. So it probably has to squeeze past, and the threshold may not be a measure of its bonds alone.", "Bader_charges_e": {"the_kicked_Si": 3.23, "mean_of_the_atoms_that_hold_it": {"F": -0.85, "O": -1.58}}, "the_slab's_gap_on_these_k_points_eV": 6.52}, "frozen_removal_energy": {"about": "The energy to take the kicked atoms far away with every atom frozen, theirs and the slab's, as single points on the r²SCAN structure. The slab and the free atoms are each neutral, and each the lowest that a few starting spins led to. The other methods start from r²SCAN's electronic states, and only rVV10 has long-range dispersion. Nothing relaxes, so it's more than a desorption energy.", "eV": {"r²SCAN": 21.69, "r²SCAN+rVV10": 21.84, "PBEsol": 21.8, "RPBE": 19.94, "HSE06": 21.74}, "the_methods": "agree that it costs energy", "spread_eV": 1.89, "spread_%_of_r²SCAN's": 8.7, "moments_in_r²SCAN_μB": {"free Si": 2, "the slab that is left": 4.0}}, "trials_in_r²SCAN": [{"kick_eV": 30.79, "outcome": "Si(OH) leaves", "after_fs": 92, "steps_calculated": 108, "highest_rise_of_its_centre_with_any_ligands_still_near_it_Å": 5.41, "kinetic_energy_along_the_normal_eV": 5.92, "binding_that_remains_eV": 1.07, "spare_eV": 4.84, "gained_by_changes_of_spin_state_eV": 0.01, "drift_of_the_total_energy_%_of_the_kick": 0.0}], "the_slowest_flight_that_left": {"about": "In r²SCAN, after the kick of 30.79 eV. The rise, the kinetic energy and the pull are along the normal, for the centre of mass of the kicked atoms with any ligands that hung on them, less any that have broken away. Their moment is that within the PAW spheres, which hold only part of it.", "columns": ["fs", "rise_Å", "kinetic_energy_eV", "the_cell's_potential_energy_eV", "pull_back_eV_per_Å", "moment_μB"], "rows": [[8.32, 0.51, 10.73, 9.69, 4.48, 0.21], [17.88, 1.03, 9.43, 13.66, 1.29, 0.16], [27.79, 1.55, 8.79, 17.89, 1.06, 0.08], [37.05, 2.02, 8.33, 19.19, 0.92, 0.37], [47.29, 2.52, 7.95, 19.72, 0.64, 0.44], [55.16, 3.52, 6.7, 19.38, 0.59, 0.11], [56.35, 3.58, 6.67, 19.24, 0.44, 0.13], [64.34, 4.01, 6.42, 18.12, 0.57, 0.16], [74.31, 4.52, 6.18, 16.85, 0.42, 0.06], [83.98, 5.02, 6.01, 16.62, 0.29, 0.09]], "hardest_pull_eV_per_Å": 6.97, "at_a_rise_of_Å": 0.32, "as_Si(OH)_comes_clear": {"angle_from_the_normal_deg": 11, "kinetic_energy_of_its_sideways_motion_eV": 0.23, "kinetic_energy_of_its_rotation_and_vibration_eV": 2.92, "kinetic_energy_of_the_slab_eV": 2.47, "largest_move_of_an_atom_of_the_slab_Å": 3.28}}, "tests_of_the_method": {"The frozen removal energy in r²SCAN on a shifted 2×2 mesh": {"eV": 21.69, "difference_eV": 0.0, "difference_%": 0.0}}, "structure": {"about": "In Å, with atoms counted from 0.", "cell": [[12.878, 0.0, 0.0], [-6.439, 11.153, 0.0], [0.0, 0.0, 25.4]], "symbols": ["Si", "Si", "Si", "Si", "Si", "Si", "Si", "O", "O", "O", "O", "O", "O", "O", "O", "O", "O", "O", "O", "O", "O", "Si", "Si", "Si", "Si", "Si", "Si", "Si", "O", "O", "O", "O", "O", "O", "O", "O", "O", "O", "O", "O", "O", "O", "H", "H", "H", "H", "H", "H", "H", "H", "H", "H", "H", "H", "H", "H", "O", "O", "Si", "O", "O", "Si", "O", "O", "Si", "O", "H", "O", "O", "Si", "O", "O", "Si", "O", "O", "Si", "O", "F", "O", "O", "Si", "O", "O", "Si", "O", "O", "Si", "O", "O", "O", "Si", "O", "O", "Si", "O", "O", "Si", "O", "F", "O", "O", "Si", "O", "O", "Si", "O", "O", "Si", "O", "F", "O", "O", "Si", "O", "O", "Si", "O", "O", "Si", "O", "O", "O", "Si", "O", "O", "Si", "O", "O", "Si", "O", "H", "H", "F", "H", "H", "F", "H", "H", "F", "H", "F", "F", "H", "F", "F", "H"], "positions": [[-0.493, 2.562, 3.098], [-1.413, 7.342, 3.098], [4.106, 0.968, 3.098], [3.186, 5.748, 3.098], [2.267, 10.528, 3.098], [7.786, 4.155, 3.098], [6.866, 8.935, 3.098], [0.478, 3.7, 3.697], [-0.442, 8.48, 3.697], [5.077, 2.107, 3.697], [4.157, 6.887, 3.697], [9.677, 0.514, 3.697], [8.757, 5.293, 3.697], [-5.042, 10.073, 3.697], [-2.709, 11.097, 4.291], [2.81, 4.724, 4.291], [1.891, 9.504, 4.291], [7.41, 3.131, 4.291], [6.49, 7.911, 4.291], [-0.869, 1.538, 4.291], [-1.789, 6.317, 4.291], [-3.974, 10.299, 4.89], [1.545, 3.926, 4.89], [0.625, 8.706, 4.89], [6.144, 2.333, 4.89], [5.224, 7.113, 4.89], [10.744, 0.739, 4.89], [-3.054, 5.519, 4.89], [0.299, 1.628, 2.0], [-0.621, 6.408, 2.0], [4.898, 0.035, 2.0], [3.978, 4.815, 2.0], [3.058, 9.595, 2.0], [8.578, 3.222, 2.0], [7.658, 8.001, 2.0], [-1.658, 3.46, 2.441], [-2.578, 8.24, 2.441], [2.942, 1.867, 2.441], [2.022, 6.647, 2.441], [7.541, 0.274, 2.441], [6.621, 5.054, 2.441], [5.701, 9.833, 2.441], [0.004, 0.703, 2.009], [-0.916, 5.483, 2.009], [-1.836, 10.263, 2.009], [3.683, 3.89, 2.009], [2.764, 8.669, 2.009], [8.283, 2.296, 2.009], [7.363, 7.076, 2.009], [10.314, 3.192, 2.192], [-3.484, 7.972, 2.192], [2.035, 1.599, 2.192], [1.115, 6.379, 2.192], [6.634, 0.006, 2.192], [5.714, 4.786, 2.192], [4.794, 9.565, 2.192], [2.033, 2.536, 5.549], [-4.668, 11.153, 6.075], [1.734, 1.469, 6.735], [0.277, 1.725, 7.381], [2.83, 1.63, 7.915], [-0.483, 2.555, 8.539], [0.473, 3.704, 9.149], [2.834, 6.433, 12.915], [-2.031, 0.605, 10.304], [-0.879, 1.59, 9.77], [2.101, 5.991, 12.45], [1.111, 7.308, 5.522], [-5.597, 15.934, 6.074], [0.815, 6.258, 6.716], [-0.623, 6.523, 7.392], [1.929, 6.43, 7.875], [-1.386, 7.364, 8.541], [-0.419, 8.508, 9.157], [0.925, 4.555, 11.649], [-3.041, 5.581, 10.352], [-1.783, 6.383, 9.762], [-3.86, 6.538, 11.347], [6.623, 0.93, 5.519], [-0.064, 9.56, 6.087], [6.327, -0.111, 6.721], [4.89, 0.146, 7.403], [7.435, 0.093, 7.888], [4.132, 0.958, 8.578], [5.085, 2.138, 9.178], [8.631, 3.221, 12.845], [3.449, -0.589, 11.252], [3.828, -0.019, 9.809], [5.705, 5.712, 5.524], [-0.978, 14.334, 6.087], [5.411, 4.662, 6.719], [3.961, 4.879, 7.387], [6.523, 4.863, 7.879], [3.214, 5.727, 8.544], [4.196, 6.85, 9.144], [4.592, 7.905, 11.57], [1.565, 3.881, 10.321], [2.786, 4.763, 9.77], [2.172, 2.468, 10.719], [4.794, 10.485, 5.504], [-1.949, 19.099, 6.057], [4.449, 9.427, 6.679], [2.979, 9.701, 7.279], [5.503, 9.557, 7.881], [2.305, 10.526, 8.49], [3.319, 11.609, 9.115], [5.133, 10.431, 10.809], [0.715, 8.661, 10.28], [1.93, 9.517, 9.699], [1.261, 7.235, 10.701], [10.321, 4.118, 5.51], [3.611, 12.738, 6.081], [10.011, 3.071, 6.701], [8.553, 3.334, 7.334], [11.098, 3.247, 7.883], [7.833, 4.173, 8.509], [8.82, 5.279, 9.133], [10.397, 4.326, 11.174], [6.241, 2.278, 10.278], [7.434, 3.176, 9.719], [9.397, 8.897, 5.509], [2.691, 17.526, 6.085], [9.088, 7.863, 6.716], [7.648, 8.152, 7.374], [10.199, 8.039, 7.876], [6.853, 8.956, 8.533], [7.762, 10.165, 9.084], [10.152, 8.993, 11.325], [5.259, 7.104, 10.335], [6.493, 7.932, 9.738], [7.44, 10.604, 9.886], [9.488, 8.318, 11.511], [5.707, 2.906, 11.627], [7.693, 3.451, 12.792], [8.692, 2.27, 12.674], [0.17, 9.318, 11.599], [-0.04, 4.569, 11.73], [3.201, 5.774, 13.517], [6.834, 0.869, 10.69], [3.908, 7.415, 12.106], [5.802, 5.696, 10.843], [-2.794, 1.298, 11.521], [4.754, 9.64, 11.244], [1.944, -0.24, 11.632], [4.336, 0.177, 12.313], [9.768, 3.877, 11.801]], "held_atoms": [0, 1, 2, 3, 4, 5, 6, 7, 8, 9, 10, 11, 12, 13, 14, 15, 16, 17, 18, 19, 20, 21, 22, 23, 24, 25, 26, 27, 28, 29, 30, 31, 32, 33, 34, 35, 36, 37, 38, 39, 40, 41, 42, 43, 44, 45, 46, 47, 48, 49, 50, 51, 52, 53, 54, 55], "kicked_atoms": [75], "direction_of_the_kick": [0, 0, 1], "moves_of_over_0.2_Å_by_the_end_of_the_trial_at_30.79_eV": {"O 67": [-0.19, 0.0, 0.13], "O 70": [-0.04, -0.21, 0.21], "Si 72": [-0.09, -0.18, 0.15], "O 73": [-0.12, -0.13, 0.18], "Si 75": [0.97, -1.25, 6.14], "O 76": [-0.02, -0.08, 0.3], "F 77": [-1.05, 1.52, 2.72], "O 85": [-0.73, 0.05, 0.96], "O 116": [-0.12, 0.14, 0.12], "O 117": [1.27, 1.63, 4.24], "O 124": [-0.06, -0.21, 0.08], "O 127": [-0.29, -0.08, 0.2], "H 131": [-0.29, 0.31, 0.67], "H 133": [0.0, 0.65, 0.56], "H 134": [-1.25, 0.31, 0.63], "H 136": [0.08, 0.17, -0.23], "H 137": [0.12, -0.16, -0.28], "H 145": [2.05, 3.05, 3.42]}}, "notes_on_the_results": {"doubts": ["At 30.67 eV: The electrons didn't converge after 64 fs of a trajectory.", "At 30.73 eV: The electrons didn't converge after 64 fs of a trajectory."]}, "run_times": ["r²SCAN relaxation in VASP (146 atoms): 1,476 s on 32 vCPUs (AMD EPYC).", "single point in VASP (r²SCAN), 5 runs (143 to 146 atoms): 85 to 2,470 s each on 32 vCPUs (AMD EPYC, Intel Xeon).", "single points of a free atom or molecule in VASP, in several spin states (r²SCAN), 2 runs (1 to 3 atoms): 33 to 40 s each on 16 vCPUs (AMD EPYC, Intel Xeon).", "a leg of a r²SCAN trajectory in VASP, 17 runs (146 atoms): 2,084 to 10,803 s each on 32 vCPUs (AMD EPYC, Intel Xeon).", "a leg of a trajectory in VASP, with no result, 2 runs: 2,333 to 5,692 s each on 32 vCPUs (AMD EPYC, Intel Xeon).", "single points in VASP (r²SCAN, r²SCAN+rVV10, PBEsol, RPBE), 2 runs (145 to 146 atoms): 200 to 1,060 s each on 32 vCPUs (AMD EPYC).", "single points of a free atom or molecule in VASP, in several spin states (r²SCAN, r²SCAN+rVV10, PBEsol, RPBE) (1 atoms): 51 s on 16 vCPUs (AMD EPYC).", "r²SCAN single point in VASP, with Bader's charges by critic2 (146 atoms): 108 s on 32 vCPUs (Intel Xeon).", "single points in VASP (r²SCAN, HSE06), 2 runs (145 to 146 atoms): 624 to 2,715 s each on 32 vCPUs (AMD EPYC, Intel Xeon).", "single points of a free atom or molecule in VASP, in several spin states (r²SCAN, HSE06) (1 atoms): 46 s on 16 vCPUs (AMD EPYC)."]}